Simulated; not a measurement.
{"formula": "SnGeS2", "space_group": "P2_1/m", "property": "effective masses", "method": {"name": "r²SCAN+rVV10 without spin–orbit coupling or phonons, as the bare bands' conductivity masses, averaged over each edge's carriers at 300 K", "program": "The DFT code and BoltzTraP2 26.3.1", "known_error": "In our tests against HSE06 with spin–orbit coupling, r²SCAN's mean masses were 8% off for the electrons of 12 semiconductors and 13% off for the holes of nine, which were mostly too light."}, "notes": ["The layers lie in the ab plane.", "A carrier's mass is the harmonic mean over directions.", "The distance to the next band is the least at one k-point, among the states within 0.1 eV of the edge.", "Spin–orbit coupling on its heavy atoms can change the masses markedly.", "Coordinates of k are in the reciprocal axes of the conventional cell."], "caution": "The crystal's structure or ground state is in some doubt; see the notes after the results.", "values": {"electron_mass_mₑ": 0.43, "electron_masses_by_direction_mₑ": {"at 27° from the normal to the bc plane": 0.31, "along b": 0.38, "at 5° from [10−1]": 0.8}, "electron_mass_within_layers_mₑ": 0.37, "electron_density_of_states_mass_mₑ": 0.83, "effective_density_of_conduction_states_at_300_K_per_cm3": 1.9e+19, "conduction_bottom_at": "near k = (0, 0.36, 0)", "distance_to_the_next_conduction_band_eV": 0.48, "hole_mass_mₑ": 0.64, "hole_masses_by_direction_mₑ": {"along b": 0.41, "along [101]": 0.76, "at 22° from a": 1.1}, "hole_mass_within_layers_mₑ": 0.59, "hole_density_of_states_mass_mₑ": 0.81, "effective_density_of_valence_states_at_300_K_per_cm3": 1.8e+19, "valence_top_at": "zone-boundary point k = (0.5, 0, −0.5)", "distance_to_the_next_valence_band_eV": 0.46}, "structure": {"cell": {"a": 4.435, "b": 3.782, "c": 10.923, "beta": 90.21}, "sites": [["Sn", "2e", 0.1211, 0.25, 0.1258], ["Ge", "2e", 0.3606, 0.25, 0.6179], ["S", "2e", -0.0091, 0.25, 0.3589], ["S", "2e", 0.4813, 0.25, 0.8371]], "relaxed_in": "r²SCAN+rVV10", "starting_structure": "a calculated one from the Open Quantum Materials Database"}, "ground_state": {"method": "r²SCAN+rVV10", "program": "dft", "energy_above_hull_meV_per_atom": 30, "magnetic_order": "none"}, "notes_on_the_results": {"notes": ["The remaining notes are on the crystal's structure and ground state.", "Another structure of this formula, one from OQMD in space group Pmc2_1, lies 10 meV per atom below the crystal.", "At its size, the gap in r²SCAN+rVV10 is typically 20 to 40% too narrow, by our tests, and can be under half the real one."]}, "run_times": {"this_property": ["r²SCAN+rVV10 single point with band energies, 2 runs (8 atoms, 50 k-points): 7 s (bands at 1 k-point) and 14 s (bands at 86 k-points) on 4 vCPUs (AMD EPYC).", "r²SCAN+rVV10 single point with band energies, 4 runs (8 atoms, 50 k-points): from 9 s (bands at 261 k-points) to 11 s (bands at 320 k-points) on 16 vCPUs (AMD EPYC), summing to 40 s.", "BoltzTraP2, band interpolation and Boltzmann transport (8 atoms, 4 bands, 592 irreducible k-points): 5 s on 4 vCPUs (AMD EPYC).", "Together these used 12 vCPU-minutes."]}}